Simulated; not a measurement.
{"formula": "La3TaO7", "space_group": "P-1", "property": "Seebeck coefficient against doping and temperature", "of": {"carriers": "electrons"}, "method": {"name": "Boltzmann equation at a constant relaxation time, on HSE06's bands with spin–orbit coupling, as our own script fitted them to its levels and r²SCAN's", "program": "The DFT code and BoltzTraP2 26.3.1", "known_error": "In our only tests with gaps over 1 eV in r²SCAN, on three oxides and TiCoSb, whose gaps reach 2.2 eV, it fell short of all 14 measured coefficients, typically by a third."}, "notes": ["BoltzTraP2 interpolated the bands from 293 k-points that symmetry leaves distinct, and misses further points near the edges by about 1 meV.", "Each mass is that of one parabolic band with as many electrons and the same conductivity or Seebeck coefficient.", "While one sign of carrier conducts, the coefficient depends on how the relaxation time changes with energy, and not on its length. The second set of values has scattering in proportion to the density of states, which in doped crystals missed measurements by more, nearly always falling short, and sometimes had the wrong sign.", "The highest power factor is sought among the dopings of 10¹⁷ to 10²¹ per cm³ that give the coefficient the carriers' own sign, and leave the Fermi level within 0.5 eV of the gap.", "Doping only moves the Fermi level in the static crystal's bands, which is crude at 10²¹ per cm³. Phonon drag and polarons are left out, and whether the crystal can be so doped or so heated isn't calculated.", "The remaining notes are on the crystal's structure and ground state.", "In a wide-gap oxide of Ti, V, Nb, Ta, Mo or W, the gap in r²SCAN is typically 0 to 15% below the measured edge of absorption, by our tests."], "caution": "Some of these results are doubtful; see the notes after them.", "values": {"net_doping_per_cm3": [1e+18, 1e+19, 1e+20, 1e+21], "seebeck_coefficient_microvolt_per_K": {"300 K": [-635, -436, -240, -66], "600 K": [-700, -501, -303, -112], "900 K": [-734, -536, -338, -142]}, "seebeck_coefficient_with_scattering_by_density_of_states_microvolt_per_K": {"300 K": [-605, -407, -216, -56], "600 K": [-682, -484, -287, -106], "900 K": [-720, -521, -324, -130]}, "seebeck_coefficient_by_axis_microvolt_per_K": {"best conducting": {"300 K": [-640, -442, -245, -73], "600 K": [-707, -509, -311, -120], "900 K": [-742, -544, -345, -148]}, "second": {"300 K": [-615, -417, -219, -28], "600 K": [-660, -462, -262, -54], "900 K": [-682, -484, -284, -76]}, "third": {"300 K": [-623, -426, -237, -65], "600 K": [-698, -500, -302, -106], "900 K": [-751, -553, -356, -176]}}, "conductivity_over_relaxation_time_1e18_per_ohm_m_s": {"300 K": [0.017, 0.17, 1.7, 15], "600 K": [0.016, 0.16, 1.6, 14], "900 K": [0.014, 0.14, 1.4, 13]}, "conductivity_over_relaxation_time_by_axis_1e18_per_ohm_m_s": {"best conducting": {"300 K": [0.04, 0.4, 4.0, 38], "600 K": [0.039, 0.39, 3.8, 37], "900 K": [0.037, 0.37, 3.7, 35]}, "second": {"300 K": [0.01, 0.1, 1.0, 6.4], "600 K": [0.0076, 0.076, 0.74, 4.9], "900 K": [0.0057, 0.057, 0.55, 3.8]}, "third": {"300 K": [0.00087, 0.0086, 0.082, 0.84], "600 K": [0.00077, 0.0077, 0.076, 0.69], "900 K": [0.00073, 0.0073, 0.073, 0.68]}}, "fermi_level_above_the_conduction_band_bottom_eV": {"300 K": [-0.13, -0.07, 0.0, 0.12], "600 K": [-0.31, -0.19, -0.06, 0.1], "900 K": [-0.5, -0.32, -0.14, 0.08]}, "conductivity_mass_in_electron_masses": {"300 K": [1.7, 1.7, 1.7, 1.8], "600 K": [1.8, 1.8, 1.8, 2.0], "900 K": [2.0, 2.0, 2.0, 2.1]}, "seebeck_mass_in_electron_masses": {"300 K": [3.0, 3.0, 2.9, 2.3], "600 K": [2.5, 2.5, 2.4, 2.1], "900 K": [2.2, 2.1, 2.1, 1.9]}, "highest_power_factor_over_relaxation_time_1e10_W_per_m_K2_s": {"300 K": 11, "600 K": 21, "900 K": 28}, "doping_at_that_power_factor_per_cm3": {"300 K": 3e+20, "600 K": 5e+20, "900 K": 7e+20}, "seebeck_coefficient_at_that_power_factor_microvolt_per_K": {"300 K": -164, "600 K": -173, "900 K": -177}, "gap_of_these_bands_eV": 5.13}, "structure": {"cell": {"a": 6.676, "b": 6.736, "c": 7.867, "alpha": 73.07, "beta": 89.94, "gamma": 83.23}, "sites": [["La", "2i", 0.2541, 0.4673, 0.3861], ["La", "2i", 0.2564, 0.4738, 0.8802], ["La", "2i", 0.4563, 0.9923, 0.2507], ["Ta", "1a", 0, 0, 0], ["Ta", "1b", 0, 0, 0.5], ["O", "2i", 0.0602, 0.9839, 0.2545], ["O", "2i", 0.0785, 0.6875, 0.0667], ["O", "2i", 0.079, 0.6864, 0.5893], ["O", "2i", 0.2804, 0.0662, 0.9556], ["O", "2i", 0.2797, 0.068, 0.5109], ["O", "2i", 0.4377, 0.3534, 0.1622], ["O", "2i", 0.4496, 0.3666, 0.6586]], "relaxed_in": "r²SCAN", "starting_structure": "a guess, made by putting other elements into another crystal's structure, and relaxing or resizing it with learned potentials"}, "ground_state": {"method": "r²SCAN", "program": "dft", "energy_above_hull_meV_per_atom": 9, "magnetic_order": "none"}, "notes_on_the_results": {"notes": ["The bands are r²SCAN's, corrected by a fit to HSE06's own levels at 40 k-points. Near the edges the fit misses a point that is left out of it by about 2 meV, on average.", "The bands have a gap of 5.13 eV, against a gap of 4.07 eV in r²SCAN with spin–orbit coupling. HSE06 places f bands only roughly, so these results would be unreliable if the narrow f bands of La lay near a band edge, which this calculation doesn't tell.", "Within 0.3 eV of their bottom, the conduction bands have minima at the zone-boundary point k = (0.5, 0, 0) (one valley) and at Γ (one valley, 0.30 eV higher). Here k is in the reciprocal axes of the conventional cell. Valleys with a barrier of under 15 meV between them count as one.", "The values without an axis are for grains of all orientations side by side. In so low a symmetry the axes are the conductivity's principal ones, which are found anew at each doping and temperature. It can conduct under 5% as well along the third as it does at best, so the coefficient there is of little use.", "The remaining notes are on the crystal's structure and ground state.", "The crystal lies 9 meV per atom above another structure of this formula, one from the Materials Project in space group Cmcm."]}, "run_times": {"this_property": ["r²SCAN+SOC single point with band energies, 8 runs (22 atoms, 36 k-points): from 19 s (bands at 4 k-points) to 72 s (bands at 59 k-points) on 16 vCPUs (AMD EPYC), summing to 6.8 min.", "Gaussian-process model of a hybrid's correction to the bands, 3 runs: 2 to 3 s each on 4 vCPUs (AMD EPYC), summing to 7 s.", "HSE06+SOC single point with band energies, 4 runs (22 atoms, 18 k-points, light settings): from 91 s to 1.8 min (both of those: bands at 6 k-points) on 32 vCPUs (AMD EPYC), summing to 6.7 min.", "BoltzTraP2, band interpolation and Boltzmann transport (22 atoms, 23 bands, 293 irreducible k-points): 9 s on 4 vCPUs (AMD EPYC).", "BoltzTraP2, band interpolation and search for valleys (22 atoms, 23 bands, 293 irreducible k-points): 3 s on 4 vCPUs (AMD EPYC).", "Together these used 5.4 vCPU-hours."]}}